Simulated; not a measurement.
{"formula": "Pb2MnO4", "space_group": "P-42_1c", "property": "relaxed structure and ground state", "method": {"name": "optB88-vdW", "program": "VASP 6.6.1", "in_general": "The crystal is relaxed with density functional theory in VASP, a plane-wave PAW code, using optB88-vdW, a nonlocal van der Waals functional, with spin. DFT starts from a learned potential's guess (PET-MAD or PET-OMat) where that lies near the starting structure, and from the starting structure too where the guess goes far. A few collinear magnetic orders are tried wherever a moment survives, and the relaxation keeps the starting symmetry unless such an order lowers it. All this is at 0 K, for perfectly ordered crystals, without zero-point energy, spin–orbit coupling or a Hubbard U. VASP gives the energies, forces and stresses, and our own optimiser moves the atoms and the cell, with the stress corrected for the finite cutoff.", "caveats": ["Spin–orbit coupling, which is left out, may narrow this gap. In our tests on 186 insulators with lead, pooled over methods from PBE and r²SCAN to hybrids and G₀W₀, it took 0.3 eV off the gap in the median, and up to 1.4.", "This functional's exchange is a GGA's, which makes a magnetic insulator's gap far too narrow, or closes it. In our test rev-vdW-DF2 gave NiCl₂ 1.0 eV, where HSE06 gave 4.2."]}, "notes": ["This functional's exchange is a GGA's, which makes a magnetic insulator's gap far too narrow, or closes it. In our test rev-vdW-DF2 gave NiCl₂ 1.0 eV, where HSE06 gave 4.2."], "values": {"volume_Å3_per_atom": 15.37, "density_g_per_cm3": 8.23, "formation_energy_eV_per_atom": -1.599, "band_gap_eV": 1.44, "least_direct_gap_eV": 1.47, "magnetic_order": "antiferromagnetic", "net_spin_moment_μB_per_formula_unit": 0.0, "largest_atomic_spin_moment_μB": 2.34}, "structure": {"cell": {"a": 12.892, "c": 5.179}, "sites": [["Pb", "8e", 0.0075, 0.3307, 0.2075], ["Pb", "8e", 0.0801, 0.1224, 0.7578], ["Mn", "8e", 0.1935, 0.771, 0.7602], ["O", "8e", 0.0585, 0.7714, 0.8971], ["O", "8e", 0.087, 0.1836, 0.3401], ["O", "8e", 0.1421, 0.721, 0.4342], ["O", "8e", 0.1764, 0.2581, 0.9285]], "relaxed_in": "optB88-vdW", "starting_structure": "a measured one from the Crystallography Open Database", "before_relaxation": {"space_group": "P-42_1c", "cell": {"a": 12.773, "c": 5.142}, "sites": [["Pb", "8e", 0.007, 0.3308, 0.2039], ["Pb", "8e", 0.0776, 0.1221, 0.7563], ["Mn", "8e", 0.1959, 0.7719, 0.7633], ["O", "8e", 0.055, 0.772, 0.928], ["O", "8e", 0.082, 0.186, 0.38], ["O", "8e", 0.138, 0.713, 0.445], ["O", "8e", 0.165, 0.251, 0.945]]}}, "measured": ["Measured at an unlisted temperature: a = 12.773 Å and c = 5.142 Å (Teichert and Müller-Buschbaum, Zeitschrift für anorganische und allgemeine Chemie, 1991; COD 2002499). The relaxed volume is 2.6% larger. In the measured cell, the relaxed fractional coordinates put every atom within 0.22 Å of its measured place. One Pb atom's 3 nearest O in the measured crystal lie at a mean of 2.22 Å, and in the relaxed one the same atoms lie at a mean of 2.33 Å. One Mn atom's 6 nearest O in the measured crystal lie at a mean of 1.97 Å, and in the relaxed one the same atoms lie at a mean of 1.92 Å. Either the calculation or the measurement may be at fault, since published coordinates are often much less sure than the cell."], "notes_on_the_results": {"notes": ["Relaxed Pb₂MnO₄: space group P-42_1c, 56 atoms in the primitive cell, 15.37 Å³ per atom, 8.23 g/cm³", "Neighbours: Pb1 has 4 O (3 at 2.25 to 2.35 and 1 at 2.78 Å) [PbO₄, all to one side, with angles of 61 to 144°; 2 more O at 3.23 to 3.29 Å]. Pb2 has 5 O (3 at 2.30 to 2.36 and 2 at 2.75 to 2.76 Å) [2 more O at 3.05 to 3.12 Å]. Mn has 6 O at 1.88 to 1.95 Å [MnO₆ octahedron, angles 80 to 101°]. O1 has 1 Mn at 1.88 Å and 3 Pb (1 at 2.25, 1 at 2.36 and 1 at 2.75 Å). O2 has 1 Mn at 1.91 Å and 2 Pb at 2.26 and 2.30 Å. O3 and O4 have 2 Mn at 1.92 to 1.95 Å (99 to 100° apart) and 2 Pb (1 at 2.32 to 2.35 and 1 at 2.76 to 2.78 Å). The shortest Mn–Mn distance is 2.95 Å, Pb–Mn 3.28 Å and Pb–Pb 3.64 Å.", "DFT ends in this structure both from the starting structure and from a learned potential's guess.", "Formation energy: −1.599 eV per atom, from fcc Pb (space group Fm-3m), antiferromagnetic γ-Mn (space group I4/mmm, not its usual form) and O₂ molecules.", "Magnetism: antiferromagnetic, with no net moment. Spins are opposed in all of the Mn–Mn pairs at 2.95 Å. The spins form alternating (001) layers, 2.6 Å apart. The moments within atomic spheres, whose radii are about 0.4 of each atom's shortest bond and so grow with it, are Mn ±2.34, O1 ±0.03 μB. A doubled cell would be over our limit of 80 atoms, so spins that are one cell apart were parallel in every start.", "This is the lowest state found from five collinear starts. On the structure relaxed from parallel spins, rougher runs with fewer k-points give the states these energies in meV per Mn, by the share of Mn–Mn pairs that are opposed: this order (all at 2.95 Å and all at 6.01 Å), −14.5; all at 2.95 Å and none at 6.01 Å, −10.8; none at 2.95 Å and all at 6.01 Å, −5.9; parallel, 0. With each relaxed and with the full k-points, this state lies 15.8 meV per Mn below parallel spins. The list leaves out the state without moments, which lies at +1365.", "Band gap (optB88-vdW): 1.44 eV, indirect, from a point near k = (0.22, 0, 0) to a point near k = (0.01, 0.01, 0.39). The least direct gap is 1.47 eV, at a point near k = (0, 0, 0.37). Spin–orbit coupling, which is left out, may narrow this gap. In our tests on 186 insulators with lead, pooled over methods from PBE and r²SCAN to hybrids and G₀W₀, it took 0.3 eV off the gap in the median, and up to 1.4. Here k is in the reciprocal axes of the conventional cell."]}, "run_times": {"this_calculation": ["The learned potential PET-OMat, first guess at the structure, which DFT may not use (56 atoms): 12 s on 4 vCPUs (AMD EPYC).", "VASP, optB88-vdW single point, 9 runs (56 atoms): from 4.4 min (6 k-points, light settings) to 27 min (24 k-points, spin-polarised) on 32 vCPUs, summing to 2.1 h.", "The learned potential PET-OMat, finite-difference Hessian to precondition DFT's relaxation, 3 runs (56 atoms): 14 to 21 s each on 4 vCPUs (AMD EPYC), summing to 56 s.", "VASP, optB88-vdW relaxation, 3 runs (56 atoms, 6 k-points, spin-polarised): from 37 min (4 steps) to 89 min (8 steps) on 32 vCPUs, summing to 2.7 h.", "VASP, optB88-vdW single point with band energies (56 atoms, 24 k-points, bands at 122 k-points, spin-polarised): 5.4 h on 32 vCPUs (AMD EPYC).", "Together these used 328 vCPU-hours."]}}